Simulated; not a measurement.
{"property": "adsorption energy", "adsorbate": "MoOCl4", "adsorbate_name": "tetrachlorooxomolybdenum", "adsorbate_formula": "Cl4MoO", "surface": "bare Ru(0001)", "series": ["Adsorption of compounds of Mo on bare Ru(0001), changing the ligands", "Adsorption of MoOCl4 on the close-packed faces of bare metals, changing the metal", "Adsorption of MoOCl4 on the metals, nitrides and oxides that meet in selective deposition, changing the surface", "Adsorption of MoOCl4 on Ru(0001), changing how the surface is ended"], "definition": "The energy of the slab with one adsorbate, less those of the relaxed clean slab and the free adsorbate, so that a negative one means binding. It has no zero-point, thermal or spin–orbit term.", "method": "Plane-wave PAW DFT, with a dipole correction and Gaussian smearing of 0.2 eV, extrapolated to none. r²SCAN+rVV10 relaxed the slabs at a cutoff of 570 eV with a shifted 2×2 mesh, and their energies are single points with a shifted 3×3 mesh. rev-vdW-DF2 and vdW-DF2 each relaxed the lowest structure and its references again, with no search of its own (so a looser form may be lower in it) and with the slab scaled to its own lattice, at 510 eV (570 for vdW-DF2). The free adsorbate is in a box, at Γ with 0.01 eV of smearing. The DFT code's cutoffs are the middle of a smooth edge, and its single points have its search for lower electronic states. Its runs with the adsorbate are spin-polarised, with a free moment.", "slab": "The slab was cut from the bulk crystal, with 4 atomic layers. The lowest 2 are held at the bulk's places. Its cell has 64 Ru, and one adsorbate on one side, which is 0.99 per nm².", "search": "The learned potential PET-MAD with D3 and another learned potential proposed poses from 208 starts and 48 further moves. DFT took a few steps in 21 trials, and went on to relax 11. The search was for the whole molecule, and didn't look for its reactions, whose products may lie much lower. Starts were put in contact, so a barrier may lie between the gas and a structure here.", "known_errors": "Against 16 measured energies of NH₃ and small organic molecules on Cu, Ag, Au and Pt, r²SCAN+rVV10 failed our check. It missed them by 0.22 eV on average (31% of their mean), always binding too strongly, and changes between like cases by 0.22 eV (42%). The other methods' errors in the energies were 11% in rev-vdW-DF2, 34% in vdW-DF2 and 55% in RPBE (4 cases). None of those adsorbates had Cl or Mo. Against the RPA on its own structures, on Cu, Ru, Mo and TiN, r²SCAN+rVV10 bound molecules more strongly by 0.42 eV on average (44%, in 38 cases), and atoms and radicals by 0.45 eV (12%, in 17). rev-vdW-DF2 did so by 21% and 13%. In 70 random cases, two searches that were at least as thorough as this one differed by over 0.05 eV in five (by up to 1.2 eV, or about 50%), and in a sixth only one of them found a minimum with the molecule whole. So a lower structure is missed in a few per cent or more. In 25 cases, 1.3 to 2 times the area moved the energy by 0.02 eV on average (1%), and 0.19 at most. On ten metallic faces two more held layers moved CO's and O's energies by 0.06 eV on average (2%), and by 0.13 at most.", "doubts": ["Some of these results are doubtful; see the notes after them."], "adsorption_energy_eV": {"r²SCAN+rVV10": -4.53, "rev-vdW-DF2": -3.68, "vdW-DF2": -2.68}, "agreement": "The 3 functionals agree on the sign. They span 1.85 eV, or 41% of r²SCAN+rVV10's value.", "lower_product_from_another_start": {"about": "So in r²SCAN+rVV10 the whole adsorbate is at best metastable. The barrier to this wasn't calculated and may be high, and other products may lie lower.", "spin": "Unlike the main structure, this one was calculated without spin, and wasn't tested for a magnetic state.", "binding": "It is split into ClMoO (bonded to the surface's Ru) and 3 × Cl (bonded to the surface's Ru). Within the adsorbate 3 Mo–Cl bonds opened.", "energy_from_the_same_zero_eV": {"r²SCAN+rVV10": -6.54, "rev-vdW-DF2": -5.86, "vdW-DF2": -4.3}}, "in_r²SCAN+rVV10": {"geometry": {"about": "A bond here is a distance within 0.4 Å of the sum of two covalent radii, or 0.3 Å with H.", "binding": "Its Mo is bonded to 1 Ru of the surface; its O is bonded to 3 Ru of the surface; 2 of its Cl are each bonded to 1 Ru of the surface; 1 of its Cl is bonded to 2 Ru of the surface.", "bonds_to_the_surface": {"adsorbate Mo (which had bonds to 4 Cl and 1 O) to surface Ru": {"ang": [2.59], "bond_index_ICOBI": [0.5]}, "adsorbate O (which had bonds to 1 Mo) to surface Ru": {"ang": [2.06, 2.11, 2.12], "bond_index_ICOBI": [0.34, 0.3, 0.3]}, "adsorbate Cl (which had bonds to 1 Mo) to surface Ru": {"ang": [2.44, 2.44, 2.58, 2.58], "bond_index_ICOBI": [0.33, 0.33, 0.2, 0.2]}}, "height_of_its_lowest_O_over_the_outermost_Ru_ang": 1.36, "its_most_changed_bonds_free_and_adsorbed_ang": {"Mo–O": [[1.651, 1.976]], "Mo–Cl": [[2.289, 2.472], [2.289, 2.469], [2.289, 2.434], [2.289, 2.291]]}, "largest_move_in_the_slab_but_for_H_ang": {"Ru": 0.07}, "shortest_distance_to_its_periodic_images_ang": 5.85}, "parts_of_the_energy_eV": {"straining_the_slab": 0.2, "straining_the_adsorbate": 2.85, "between_its_periodic_images_without_the_slab": 0.0, "joining_the_two_in_those_shapes": -7.58}, "rVV10's_term_within_the_whole_eV": -0.86, "bader_charges_e": {"net_on_the_adsorbate's_atoms": -1.4, "at_its_closest_bonds_before_and_after": {"adsorbate Mo (which had bonds to 4 Cl and 1 O)": [2.39, 1.74], "adsorbate O (which had bonds to 1 Mo)": [-0.65, -1.0], "adsorbate Cl (which had bonds to 1 Mo)": [-0.44, -0.54], "surface Ru": [-0.06, 0.07]}}, "dipole_of_the_free_adsorbate_debye": 0.21, "work_function_clean_and_covered_eV": [5.15, 5.45], "d_band_centre_of_the_clean_site_from_the_fermi_level_eV": {"Ru": -1.59}, "moments_muB": {"free_adsorbate": 0.0, "clean_slab": 0.0, "slab_with_the_adsorbate": 1.42, "of_which_on_the_adsorbate_by_hirshfeld": 1.83, "largest_on_an_atom_of_the_slab": {"Ru": -0.11}}, "vibrations": {"about": "Harmonic and unscaled. The slab is fixed but for atoms bonded to the adsorbate (unless 6.5 or more times as heavy as their partner), so some modes are partly the slab's. The zero-point change is with all of it fixed. The adsorbed list has only modes with over 12% of their kinetic energy on the adsorbate. Modes against the surface are rough, and those under 100 cm⁻¹ aren't listed.", "free_per_cm": [1054, 408, 406, 394, 307, 260, 259, 224, 175, 158, 157], "adsorbed_per_cm": [499, 451, 383, 348, 269, 262, 257, 245, 244, 223, 193, 157, 157, 154, 151, 149, 141, 135, 132, 123, 103], "change_of_zero_point_energy_on_adsorption_eV": -0.01}, "structure": {"about": "In Å, from the slab's nearest atom, with z along the outward normal.", "cell_ang": [[10.788, 0.0, 0.0], [-5.394, 9.343, 0.0], [0.0, 0.0, 27.0]], "adsorbate": ["Mo 0.01 0.06 2.59", "O 0.00 -1.52 1.40", "Cl 0.00 -1.19 4.51", "Cl -2.46 0.07 2.50", "Cl 2.47 0.08 2.50", "Cl 0.00 2.47 2.26"], "nearest_atoms_of_the_slab": ["Ru 0.00 0.00 0.00", "Ru 1.39 -2.38 0.07", "Ru -1.39 -2.38 0.07", "Ru -2.71 0.01 0.07", "Ru 2.72 0.02 0.07", "Ru -1.32 2.37 0.05", "Ru 1.33 2.37 0.05", "Ru 0.00 4.72 0.02", "Ru 0.00 -4.71 0.03", "Ru 0.01 -1.58 -2.08", "Ru 4.07 2.35 0.03", "Ru -4.07 2.35 0.03", "Ru -4.04 -2.35 0.03", "Ru 4.05 -2.35 0.03", "Ru 5.39 0.00 0.03"]}}, "as_the_other_functionals_relaxed_it": {"rev-vdW-DF2": {"lattice_longer_by_percent": 0.5, "binding": "Its Mo is bonded to 1 Ru of the surface; 2 of its Cl are each bonded to 1 Ru of the surface; its O is bonded to 3 Ru of the surface; 1 of its Cl is bonded to 2 Ru of the surface.", "bond_from_its_Mo_to_Ru_ang": 2.43}, "vdW-DF2": {"lattice_longer_by_percent": 3.6, "binding": "Its O is bonded to 3 Ru of the surface; 2 of its Cl are each bonded to 1 Ru of the surface; 1 of its Cl is bonded to 2 Ru of the surface.", "bond_from_its_O_to_Ru_ang": 2.14}}, "orbital_levels_from_the_vacuum_eV": {"about": "An empty level within 1.2 eV of the vacuum is left out.", "r²SCAN+rVV10": {"free_adsorbate": {"highest_filled": -7.88, "lowest_empty": -6.22}}}, "notes_on_the_results": {"doubts": ["It counts as whole, but has 1 Mo–O bond stretched by over 18%, and so has gone part of the way to a reaction."]}, "runs_below": "They are those on the slab with its adsorbate, and any that ran out of memory. The references' had like inputs, and are left out with their warnings. The first steps were stopped after six on purpose, which the DFT code can call a failure.", "run_times": ["relaxations with a learned potential, and not DFT (70 atoms): 30 s on one shared H100.", "search for poses with the learned potential PET-MAD-S 1.6.0 and D3 (70 atoms): 792 s on 16 vCPUs (AMD EPYC).", "r²SCAN+rVV10 first steps from several poses in the DFT code, 6 runs (70 atoms): 257 to 1,056 s each on 8 vCPUs (AMD EPYC, Intel Xeon).", "r²SCAN+rVV10 relaxation, 12 runs (70 atoms): 147 to 1,349 s each on 8 vCPUs (AMD EPYC, Intel Xeon).", "r²SCAN+rVV10 forces at displaced structures, for vibrations, in the DFT code (70 atoms): 4,829 s on 8 vCPUs (AMD EPYC).", "r²SCAN+rVV10 single point, 2 runs (70 atoms): 1,858 to 2,431 s each on 16 vCPUs (Intel Xeon).", "r²SCAN+rVV10 single point (70 atoms): 313 s on 8 vCPUs (AMD EPYC).", "rev-vdW-DF2 relaxation, 2 runs (70 atoms): 101 to 534 s each on 8 vCPUs (AMD EPYC, Intel Xeon).", "rev-vdW-DF2 single point (70 atoms): 373 s on 16 vCPUs (AMD EPYC).", "vdW-DF2 relaxation, 2 runs (70 atoms): 236 to 597 s each on 8 vCPUs (AMD EPYC).", "vdW-DF2 single point (70 atoms): 332 s on 16 vCPUs (AMD EPYC).", "rev-vdW-DF2 single point (70 atoms): 78 s on 8 vCPUs (AMD EPYC).", "vdW-DF2 single point (70 atoms): 97 s on 8 vCPUs (AMD EPYC).", "run in the DFT code that needed more memory: 1,234 s on 8 vCPUs (AMD EPYC).", "r²SCAN+rVV10 forces at displaced structures, for vibrations, in the DFT code (70 atoms): 6,392 s on 16 vCPUs (AMD EPYC)."]}